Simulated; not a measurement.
{"formula": "BaPd2Sb2", "space_group": "P4/nmm", "property": "surface energy and work function", "of": {"face": "(1 0 1)", "termination": "PdSb, with PdSb at 0.54 Å and 2 Ba at 1.63 Å beneath it as cut"}, "method": {"name": "r²SCAN on a slab", "program": "dft", "known_error": "In our r²SCAN tests, work functions were 0.2 eV too low on average and up to 0.7 (37 faces of 16 crystals), and five elements' mean surface energies within 21% of measurement; compounds' are untested."}, "notes": ["The surface stress is rough: in our test on one face of a metal, it went from 0.8 to 1.9 N/m with the mesh and the thickness.", "The slab is bare and stoichiometric. A learned potential (PET-OMat) chose its cut and starting positions, from which r²SCAN relaxed it. A reconstruction may have been missed, and no other thickness was tried.", "The values leave out spin–orbit coupling."], "structure": {"origin_choice": 2, "cell": {"a": 4.771, "c": 10.791}, "sites": [["Ba", "2c", 0.25, 0.25, 0.2442], ["Pd", "2a", 0.75, 0.25, 0], ["Pd", "2c", 0.25, 0.25, 0.6231], ["Sb", "2b", 0.75, 0.25, 0.5], ["Sb", "2c", 0.25, 0.25, 0.8773]], "relaxed_in": "r²SCAN", "starting_structure": "a calculated one from the Materials Project", "slab": {"atoms": 30, "thickness_A": 13.1, "surface_cell": {"a": 4.77, "b": 11.8, "gamma": 90.0}}}, "values": {"surface_energy_J_per_m2": 0.73, "work_function_eV": 4.37, "tensile_surface_stress_averaged_over_directions_N_per_m": 0.6, "outer_atoms_move_out_from_slab_middle_A": {"Pd": -0.16, "Sb": -0.03}}, "ground_state": {"method": "r²SCAN", "program": "dft", "energy_above_hull_meV_per_atom": 0, "magnetic_order": "none"}, "notes_on_the_results": {"notes": ["The cut breaks 10.7 Ba–Pd (3.55 to 3.66 Å), 10.7 Ba–Sb (3.62 to 3.65 Å) and 10.7 Pd–Sb (2.73 to 2.74 Å) bonds per nm², for the two new faces together.", "Another cut of this face gives 0.72 J/m²."]}, "run_times": {"this_property": ["The learned potential PET-OMat, first guess at the structure, which DFT may not use (10 atoms): 11 s on 4 vCPUs (AMD EPYC).", "The learned potential PET-OMat, screening and relaxations of candidate slabs, 4 runs (at most 112 atoms): from 26 s (1 face) to 5.3 min (13 faces) on 16 vCPUs, summing to 7.7 min.", "r²SCAN relaxation in a fixed cell, 5 runs (cell with vacuum): from 20 s (10 atoms, 64 k-points, 5 steps) to 80 s (30 atoms, 32 k-points, 6 steps) on 16 vCPUs (AMD EPYC), summing to 4.2 min.", "r²SCAN single point, 8 runs: from 19 s (10 atoms, 1,008 k-points) to 80 s (30 atoms, 72 k-points, cell with vacuum) on 16 vCPUs (AMD EPYC), summing to 5.4 min.", "r²SCAN single point (10 atoms, 144 k-points, cell with vacuum): 31 s on 4 vCPUs (AMD EPYC).", "Together these used 4.7 vCPU-hours.", "These runs were for 5 cuts of its faces together."]}}